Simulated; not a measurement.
{"formula": "Fe5B2", "space_group": "Cmmm", "property": "phonon spectrum", "method": {"name": "harmonic phonons by finite displacements in r²SCAN", "program": "The DFT code for the forces and phonopy 4.13 for the interpolation, with our own scripts for the force constants and sums", "known_error": "In our tests on crystals that r²SCAN makes magnetic metals, the highest optical frequency at Γ, without any longitudinal shift, was typically 4% from the measured one and at worst 19% (12 crystals), but it gave a stable ferromagnet (hcp Co) a large imaginary mode in two programs."}, "notes": ["The force constants are from frozen waves at 21 distinct wavevectors, on a superlattice that is at least 11 Å across.", "The electrons are smeared by 0.15 eV, which weakens any anomaly that comes from the Fermi surface.", "The sums over the modes are given whether or not the crystal survives to each temperature, and leave out anharmonicity, thermal expansion, the electrons' part and the spins' part.", "The k-points can move a metal's low modes far: in our tests a denser mesh raised one by half in one metal, and made a large imaginary one real in another.", "An instability that the Fermi surface causes between the calculated wavevectors could be missed, as could a weak one to a uniform strain.", "The Debye temperature is that of a Debye spectrum with the same mean frequency, and can lie far from the usual one, which rests on the sound waves.", "The dispersion's lines are in the reciprocal axes of the conventional cell, and run from Γ up to the wave that doubles the primitive cell. A point with * is interpolated, which is least sure for the lowest branches, and can make a real mode imaginary.", "Wavevectors q are in the reciprocal axes of the conventional cell. After ≡ comes the shortest equivalent one.", "The remaining notes are on the crystal's structure and ground state.", "r²SCAN puts the magnetic metals Cr, Fe and Co too low in energy beside many of their compounds, so one that has been made can seem unstable, most of all where that element is among its competing phases.", "r²SCAN can give a metal moments that are too large, or that the real one lacks, and can choose the wrong order."], "values": {"has_imaginary_modes": false, "highest_frequency_cm-1": 856, "optical_frequencies_at_gamma_cm-1": [144, 147, 169, 171, 222, 244, 248, 250, 275, 288, 296, 317, 486, 527, 536, 548, 678, 831], "frequencies_at_zone_boundary_cm-1": {"q = (1, 0, 0) ≡ (0, 1, 0)": [75, 77, 89, 90, 120, 147, 214, 217, 220, 222, 278, 281, 289, 293, 317, 485, 529, 535, 549, 679, 832], "q = (0, 0, 1/2)": [172, 200, 211, 212, 212, 214, 226, 228, 236, 252, 276, 285, 294, 307, 331, 471, 522, 583, 587, 652, 827], "q = (1/2, 1/2, 0)": [175, 197, 207, 208, 210, 215, 218, 241, 244, 244, 269, 286, 294, 302, 311, 526, 526, 527, 527, 809, 810], "q = (1, 0, 1/2) ≡ (0, 1, 1/2)": [176, 198, 199, 206, 215, 217, 222, 234, 243, 252, 273, 283, 295, 312, 324, 470, 521, 582, 587, 651, 827], "q = (1/2, 1/2, 1/2)": [189, 191, 231, 234, 236, 249, 251, 254, 259, 259, 270, 285, 299, 300, 311, 502, 503, 552, 552, 788, 789]}, "dispersion_cm-1": {"(ζ, 0, 0)": {"ζ = 0": [0, 0, 0, 144, 147, 169, 171, 222, 244, 248, 250, 275, 288, 296, 317, 486, 527, 536, 548, 678, 831], "ζ = 1/4*": [119, 122, 158, 162, 190, 192, 202, 254, 255, 259, 262, 266, 280, 301, 309, 521, 531, 533, 545, 701, 854], "ζ = 1/2": [175, 197, 205, 210, 211, 215, 217, 241, 244, 244, 268, 288, 291, 304, 310, 526, 526, 527, 527, 809, 810], "ζ = 3/4*": [112, 135, 143, 159, 205, 217, 227, 231, 232, 235, 262, 279, 284, 307, 308, 524, 530, 533, 546, 702, 856], "ζ = 1": [75, 77, 89, 90, 120, 147, 214, 217, 220, 222, 278, 281, 289, 293, 317, 485, 529, 535, 549, 679, 832]}, "(0, ζ, 0)": {"ζ = 0": [0, 0, 0, 144, 147, 169, 171, 222, 244, 248, 250, 275, 288, 296, 317, 486, 527, 536, 548, 678, 831], "ζ = 1/4*": [21, 21, 34, 135, 137, 178, 179, 210, 245, 248, 253, 276, 289, 295, 317, 486, 527, 536, 548, 678, 831], "ζ = 1/2": [41, 42, 68, 119, 121, 188, 192, 192, 239, 240, 265, 278, 291, 293, 317, 486, 528, 536, 548, 678, 831], "ζ = 3/4*": [61, 62, 100, 102, 103, 165, 205, 206, 230, 230, 274, 280, 290, 292, 317, 486, 528, 535, 549, 679, 832], "ζ = 1": [75, 77, 89, 90, 120, 147, 214, 217, 220, 222, 278, 281, 289, 293, 317, 485, 529, 535, 549, 679, 832]}, "(0, 0, ζ)": {"ζ = 0": [0, 0, 0, 144, 147, 169, 171, 222, 244, 248, 250, 275, 288, 296, 317, 486, 527, 536, 548, 678, 831], "ζ = 1/8*": [60, 66, 94, 156, 158, 164, 178, 239, 251, 253, 258, 274, 280, 297, 311, 484, 533, 547, 548, 674, 831], "ζ = 1/4": [120, 124, 160, 164, 186, 194, 198, 252, 259, 263, 263, 273, 281, 298, 305, 479, 527, 566, 568, 666, 829], "ζ = 3/8*": [169, 170, 176, 191, 208, 214, 234, 245, 252, 254, 258, 282, 294, 304, 318, 474, 522, 579, 582, 657, 828], "ζ = 1/2": [172, 200, 211, 212, 212, 214, 226, 228, 236, 252, 276, 285, 294, 307, 331, 471, 522, 583, 587, 652, 827]}}, "density_of_states": {"bin_width_cm-1": 50, "percent_of_modes": [0, 1, 4, 12, 22, 27, 6, 0, 0, 2, 12, 5, 0, 2, 1, 1, 4, 0]}, "mean_frequency_cm-1": 343, "mean_frequency_by_element_cm-1": {"Fe": 241, "B": 597}, "debye_temperature_of_the_mean_frequency_K": 658, "widest_gap_cm-1": 139, "branch_groups": [{"branches": 15, "range_cm-1": [0, 331], "kinetic_energy_percent": {"Fe": 98}}, {"branches": 4, "range_cm-1": [470, 587], "kinetic_energy_percent": {"B": 94}}, {"branches": 2, "range_cm-1": [651, 856], "kinetic_energy_percent": {"B": 99}}], "zero_point_energy_meV_per_atom": 63.8, "vibrational_free_energy_meV_per_atom": {"50 K": 64, "100 K": 63, "200 K": 55, "298 K": 39, "600 K": -45, "1000 K": -213}, "vibrational_entropy_J_per_K_mol_atoms": {"50 K": 0.5, "100 K": 3.4, "200 K": 11.7, "298 K": 18.8, "600 K": 34.0, "1000 K": 46.2}, "isochoric_heat_capacity_J_per_K_mol_atoms": {"50 K": 1.6, "100 K": 7.8, "200 K": 15.9, "298 K": 19.6, "600 K": 23.3, "1000 K": 24.3}, "isochoric_specific_heat_at_298_K_J_per_g_K": 0.456, "mean_on_site_force_constant_N_per_m": {"Fe": 207, "B": 240}, "rms_displacement_along_one_axis_at_298_K_Å": {"Fe": 0.058, "B": 0.064}, "rms_displacement_along_one_axis_at_0_K_Å": {"Fe": 0.037, "B": 0.054}, "rms_displacement_by_axis_at_298_K_Å": {"Fe": {"a": 0.059, "b": 0.057, "c": 0.058}, "B": {"a": 0.059, "b": 0.067, "c": 0.066}}}, "structure": {"cell": {"a": 2.9, "b": 16.402, "c": 2.862}, "sites": [["Fe", "2a", 0, 0, 0], ["Fe", "4i", 0, 0.1797, 0], ["Fe", "4j", 0, 0.4138, 0.5], ["B", "4j", 0, 0.2805, 0.5]], "relaxed_in": "r²SCAN", "starting_structure": "a calculated one from the Alexandria database"}, "ground_state": {"method": "r²SCAN", "program": "dft", "energy_above_hull_meV_per_atom": 21, "magnetic_order": "ferromagnetic"}, "notes_on_the_results": {"notes": ["The zone's boundary is listed only where a wave doubles the cell. The softest mode there has 88% of its kinetic energy on Fe and 12% on B, and moves the atoms mostly along a.", "The forces are those of its calculated ferromagnetic order at 0 K."]}, "run_times": {"this_property": ["r²SCAN single point, 125 runs (spin-polarised): from 17 s (7 atoms, 1,920 k-points) to 6.9 min (28 atoms, 480 k-points) on 16 vCPUs, summing to 7.1 h.", "phonopy, phonon spectrum and thermal properties from given force constants (7 atoms): 2 s on 4 vCPUs (Intel Xeon).", "phonopy, phonon density of states from given force constants (7 atoms): 2 s on 4 vCPUs (Intel Xeon).", "phonopy, phonon dispersion from given force constants (7 atoms): 2 s on 4 vCPUs (Intel Xeon).", "Together these used 113 vCPU-hours."]}}